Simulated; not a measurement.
{"formula": "La3Mg2Ag4", "space_group": "C2/m", "property": "relaxed structure and formation energy", "method": {"name": "r²SCAN", "program": "dft", "known_error": "On alloys and other crystals with few anions or none in our tests, it missed measured formation enthalpies by 0.05 eV per atom and volumes by 1.5% on average. Its competing phases and elements may have used any of our builds. Put on one zero, their energies agreed within 0.13 meV per atom in nine of ten, but about one magnetic run in fifty ended in another state."}, "notes": ["A learned potential took the relaxation's first steps, and DFT finished it. No distortion of lower symmetry was looked for, except any that an order of spins or orbitals brings, so the crystal may be unstable against one.", "The hull is built from a list of measured and predicted phases of these elements, in the same method. Most of those were relaxed by a learned potential and then loosely by DFT, which in a few left the potential's cell as it was.", "In our tests the cohesive energies of 22 transition metals missed by 0.4 eV per atom on average, and a compound carries its elements' errors in proportion.", "The states at the Fermi level are averaged over about 0.1 eV.", "A label such as La1 counts that element's sites, in the structure's order.", "The formation energy is relative to double hcp La, hcp Mg and fcc Ag.", "Our list of phases has no other structure of this formula, so none was compared."], "values": {"formation_energy_eV_per_atom": -0.248, "energy_above_hull_meV_per_atom": 30, "cohesive_energy_eV_per_atom": 3.21, "band_gap_eV": 0.0, "states_at_fermi_level_per_eV_per_atom": 0.6, "unenhanced_sommerfeld_coefficient_mJ_per_K2_per_mol_of_atoms": 1.41, "density_g_per_cm3": 6.49, "volume_Å3_per_atom": 25.49, "magnetic_order": "none", "dimensions_of_bonding": 3, "is_polar": false, "nearest_neighbours_Å": {"Mg–Ag": 2.83, "La–Ag": 3.13}, "neighbours": {"La1": "8 Ag (6 at 3.41 and 2 at 3.49 Å), 4 Mg at 3.72 Å and 2 La at 3.84 Å", "La2": "8 Ag at 3.13 to 3.82 Å, 4 Mg (1 at 3.39, 2 at 3.41 and 1 at 3.44 Å) and 2 La at 3.49 and 3.84 Å", "Mg": "4 Ag (1 at 2.83, 2 at 2.84 and 1 at 2.85 Å), 6 La at 3.39 to 3.72 Å and 2 Mg at 3.64 Å", "Ag1": "3 Mg (1 at 2.83 and 2 at 2.84 Å), 1 Ag at 2.97 Å and 5 La (2 at 3.26, 1 at 3.41 and 2 at 3.42 Å)", "Ag2": "1 Mg at 2.85 Å, 2 Ag at 2.90 Å and 6 La at 3.13 to 3.49 Å"}, "lowest_mixture_of_other_formulas": [{"formula": "LaMgAg", "space_group": "P-62m", "share_of_atoms": 0.667, "formation_energy_eV_per_atom": -0.268, "structure_is_from": "the Materials Project"}, {"formula": "LaAg2", "space_group": "Imma", "share_of_atoms": 0.333, "formation_energy_eV_per_atom": -0.3, "structure_is_from": "the Materials Project"}], "energy_above_that_mixture_meV_per_atom": 30}, "structure": {"cell": {"a": 11.522, "b": 4.863, "c": 9.212, "beta": 117.26}, "sites": [["La", "2a", 0, 0, 0], ["La", "4i", 0.3636, 0, 0.3085], ["Mg", "4i", 0.3317, 0, 0.6621], ["Ag", "4i", 0.0737, 0, 0.4034], ["Ag", "4i", 0.2735, 0, 0.9316]], "relaxed_in": "r²SCAN", "before_relaxation": {"source": "a calculated one from the Alexandria database", "space_group": "C2/m", "cell": {"a": 11.354, "b": 4.948, "c": 9.274, "beta": 118.32}, "sites": [["La", "2a", 0, 0, 0], ["La", "4i", 0.3537, 0, 0.3137], ["Mg", "4i", 0.345, 0, 0.6771], ["Ag", "4i", 0.0725, 0, 0.4004], ["Ag", "4i", 0.2769, 0, 0.9358]]}}, "notes_on_the_results": {"notes": ["No lower state came from starting with parallel or opposed spins."]}, "run_times": {"relaxation_and_ground_state": ["The learned potential PET-MAD, first guess at the structure, which DFT may not use (9 atoms): 16 s on 4 vCPUs (Intel Xeon).", "r²SCAN single point, 4 runs (9 atoms): from 25 s (48 k-points, spin-polarised) to 25 s (196 k-points, light settings) on 4 vCPUs (AMD EPYC), summing to 1.7 min.", "r²SCAN single point, 9 runs: from 11 s (9 atoms, 180 k-points, spin-polarised, light settings) to 33 s (18 atoms, 96 k-points, spin-polarised, light settings) on 16 vCPUs (AMD EPYC), summing to 2.7 min.", "r²SCAN relaxation (9 atoms, 192 k-points, 6 steps): 16 s on 16 vCPUs (AMD EPYC).", "r²SCAN single point with band energies (9 atoms, 192 k-points, bands at 298 k-points): 16 s on 16 vCPUs (AMD EPYC).", "Together these used 60 vCPU-minutes."]}}